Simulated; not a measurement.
{"material": "amorphous In₈₇Zn₁₃ oxide", "nominal_atomic_percent": {"In": 35.73, "O": 58.93, "Zn": 5.34}, "how_its_cells_were_made": "The learned potential PET-MAD-S 1.6 cooled 6 melts of about 101 atoms (starting temperature 3100 to 3400 K) at 69 to 76 K/ps, with its pressure corrected to DFT's, to 45% of their starting temperature, and then to 300 K in a few ps. VASP, in r²SCAN+rVV10 without spin, then relaxed each glass's atoms and volume at 0 K. Springs kept the hot anions from pairing. So fast a quench leaves more disorder than a real glass has, and the composition may really crystallise or unmix.", "cell": "Number 4 of 6. One cell's values scatter about the glass's.", "atoms_in_the_cell": {"In": 36, "O": 59, "Zn": 5}, "structure": {"method": "A learned potential's quench, last relaxed in r²SCAN+rVV10 by our DFT code.", "cubic_cell_side_angstrom": 10.915, "positions_angstrom": {"In": [[2.94, 0.34, 5.25], [8.59, 0.64, 9.77], [0.8, 2.84, 4.22], [9.05, 2.4, 1.61], [8.98, 3.38, 7.04], [0.6, 9.01, 9.79], [0.19, 9.17, 5.11], [6.16, 1.7, 6.87], [8.56, 9.61, 1.45], [5.25, 9.16, 6.21], [2.53, 8.5, 7.53], [0.11, 0.76, 7.53], [6.73, 3.32, 3.94], [8.33, 5.69, 1.64], [7.8, 8.37, 4.33], [3.95, 3.61, 5.61], [8.44, 9.68, 7.17], [4.22, 7.34, 9.78], [8.83, 0.72, 4.45], [3.05, 8.62, 3.56], [3.94, 5.1, 1.94], [1.1, 3.7, 7.67], [3.39, 0.88, 8.45], [0.43, 10.88, 2.08], [5.73, 7.94, 1.52], [1.85, 6.13, 5.23], [3.8, 4.32, 8.97], [5.79, 0.27, 3.44], [9.88, 6.73, 7.31], [8.22, 7.56, 9.94], [3.42, 10.5, 0.42], [6.66, 5.79, 7.04], [5.4, 2.24, 0.71], [1.74, 2.82, 0.31], [0.98, 7.54, 1.68], [10.67, 5.24, 10.23]], "O": [[7.48, 1.42, 2.94], [9.49, 0.51, 0.81], [3.41, 7.81, 5.65], [10.83, 2.68, 6.22], [8.15, 6.56, 3.5], [7.71, 9.7, 10.34], [8.36, 5.35, 10.45], [7.87, 2.27, 5.61], [7.44, 2.31, 0.01], [6.77, 9.41, 2.67], [5.07, 6.23, 0.44], [10.59, 3.47, 0.56], [4.53, 7.19, 2.99], [1.14, 7.65, 3.81], [10.26, 7.29, 9.45], [9.49, 9.75, 3.4], [9.53, 1.99, 8.56], [4.46, 0.19, 6.8], [1.59, 1.85, 8.51], [4.93, 9.03, 10.88], [5.27, 1.95, 4.83], [2.18, 7.44, 9.31], [10.74, 9.1, 0.86], [1.7, 0.79, 0.67], [2.4, 2.26, 5.36], [9.89, 10.82, 6.01], [10.37, 1.59, 3.22], [1.7, 4.35, 9.66], [10.04, 10.1, 8.67], [7.83, 7.54, 7.95], [1.52, 10.4, 3.87], [7.05, 3.71, 7.92], [10.3, 4.81, 8.18], [2.61, 4.83, 6.84], [7.11, 0.19, 8.12], [9.32, 8.23, 5.84], [3.84, 3.44, 10.91], [4.71, 8.78, 8.19], [10.39, 6.1, 1.33], [2.12, 5.86, 1.34], [4.77, 0.77, 10.0], [4.6, 0.7, 1.84], [5.05, 5.86, 8.45], [0.28, 4.92, 4.25], [8.53, 4.0, 2.9], [4.37, 10.0, 4.38], [5.82, 4.67, 5.39], [5.6, 3.81, 2.21], [7.12, 10.16, 5.42], [2.52, 9.0, 1.58], [8.64, 5.34, 6.19], [6.28, 7.44, 5.62], [1.87, 3.25, 2.41], [2.36, 10.1, 9.35], [0.82, 7.43, 6.59], [7.78, 7.61, 1.01], [4.37, 2.75, 7.66], [1.62, 10.22, 6.6], [3.38, 5.1, 4.17]], "Zn": [[7.56, 3.8, 9.72], [9.32, 5.35, 4.38], [0.69, 4.77, 2.19], [5.86, 10.07, 9.43], [4.92, 6.35, 4.68]]}}, "density": {"method": "The volume that VASP's r²SCAN+rVV10 gave after the learned potential's quench.", "known_error": "It was 4% from the measured density (root mean square) in 45 oxide glasses and dense films.", "g_per_cm3": 6.9}, "thermal_conductivity": {"method": "Calculated by the harmonic theory of Allen and Feldman, in r²SCAN+rVV10 without spin, by our plane-wave PAW DFT code. That relaxed the cell's atoms again at its volume, to 0.003 eV/Å, and found its force constants by perturbation theory, at 500 eV and Γ. They were interpolated to 4×4×4 wavevectors, with the long-ranged forces of the Born charges. A mode's diffusivity sums its couplings to the others by the heat flux, and we gave that sum's delta function a Gaussian's standard deviation of 0.98 meV, which is four spacings of the lower half of the modes. The modes have Bose–Einstein statistics, and the structure is frozen at every temperature. Anharmonicity, the long free paths of sound waves, any electrons' heat and a film's interfaces are left out.", "known_error": "It usually reads low, and it failed its check on films. For about 55 bulk oxide glasses at room temperature, it gave a median 0.8 of the measured value, and 0.65 to 1.1 for eight in ten. About a quarter of those were measured as diffusivities, which we multiplied by our own heat capacities. For 19 oxide and nitride films the median was 0.8 too, but that range was 0.5 to 1.6, and it predicted the changes between one laboratory's films no better than assuming none. In–Zn and In–Ga–Zn oxides read 0.45 to 0.75, and no oxide of Hf or Zr could be checked. Other temperatures are nearly unchecked, and the cold values can be much lower still, as Si₃N₄'s was at 100 K.", "cautions": ["Some of these results are doubtful; see the notes after them."], "at_300_k_w_per_m_k": 0.863, "along_x_y_and_z_at_300_k_w_per_m_k": [0.857, 0.86, 0.873], "by_temperature_w_per_m_k": {"100 K": 0.483, "150 K": 0.638, "200 K": 0.744, "250 K": 0.815, "300 K": 0.863, "400 K": 0.92, "500 K": 0.95, "600 K": 0.968}, "notes_on_the_results": {"cautions": ["In this cell, the Bragg reflections are near or over our limit for a glass, so there may be some crystalline order."]}}, "dielectric_response": {"method": "Perturbation theory in r²SCAN+rVV10 by our DFT code, on a shifted 2×2×2 mesh, with the ions' part from the harmonic modes at Γ. One soft mode can dominate that part in a cell.", "known_error": "These weren't themselves checked against measurements. In 356 oxide cells both constants were a median 2% above those of a method in VASP, whose static constant erred by about 25% against measured oxides. That one was 1.6 to 1.8 times too high for five of nine films with much La or Zr, and only 0.4 to 0.6 of the four highest measured constants, those of Nb₂O₅, SrTa₂O₆, LaLuO₃ and a bismuth borate.", "electronic_dielectric_constant": 4.63, "static_dielectric_constant": 15.4, "mean_born_charges_e": {"In": 3.27, "O": -2.18, "Zn": 2.1}}, "run_times": ["r²SCAN+rVV10 relaxation, perturbation theory with a field and Allen–Feldman sums in our DFT code (100 atoms): 599 s on 16 vCPUs (AMD EPYC)."]}